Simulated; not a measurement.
{"formula": "RbCa(CO3)F", "space_group": "P-62m", "property": "lattice thermal conductivity", "of": {"temperature_K": 300}, "method": {"name": "the phonons' Boltzmann equation with three-phonon, four-phonon and isotope scattering, and wave-like tunnelling between branches, on forces from r²SCAN", "program": "The DFT code, phono3py 4.13 and FourPhonon 1.3, with our own scripts for the force constants", "known_error": "In our tests near 300 K, some in PBEsol, crystals that were too anharmonic for this method or had imaginary modes came out at 0.3 to 4 times the measured value."}, "notes": ["An element's sites are numbered in the order in which the structure lists them.", "Wavevectors q are in the reciprocal axes of the conventional cell.", "The remaining notes are on the crystal's structure and ground state.", "The gap in r²SCAN is typically 20 to 30% too narrow, by our tests."], "caution": "Some of these results are doubtful; see the notes after them.", "values": {"conductivity_W_per_m_K": null}, "structure": {"cell": {"a": 9.163, "c": 4.433}, "sites": [["Rb", "3f", 0.2812, 0, 0], ["Ca", "3g", 0.6125, 0, 0.5], ["C", "1b", 0, 0, 0.5], ["C", "2d", "1/3", "2/3", 0.5], ["O", "3g", 0.8599, 0, 0.5], ["O", "6k", 0.2054, 0.516, 0.5], ["F", "3f", 0.6157, 0, 0]], "relaxed_in": "r²SCAN", "starting_structure": "a measured one from the Crystallography Open Database"}, "ground_state": {"method": "r²SCAN", "program": "dft", "energy_above_hull_meV_per_atom": 0, "magnetic_order": "none"}, "notes_on_the_results": {"notes": ["The conductivity isn't settled, since at 300 K the calculated widths of its phonons are on average 42.7% of their frequencies, counting none as over 100%, and we trust this perturbation theory only up to 8%. Without four-phonon scattering, whose calculated rates are unsure once they are so high, the mean width would be 8.2%. The fitted force constants give no imaginary phonon.", "The solution itself came to 0.92 W/(m K), as a mean over directions. That and the figures below may be far off, and count as no values. In our tests, crystals that were too anharmonic mostly came out at 0.4 to 0.9 times their measured conductivities, but CuI at 4 times. The force constants were fitted to the forces in 68 randomly displaced supercells, with Born charges found by perturbation theory with r²SCAN.", "By direction, the solution came to 0.85 W/(m K) in the plane of a and b, and 1.08 along c.", "The heat capacity is 1.97 MJ/(m³ K). In displacements as large as classical thermal motion's, the cubic forces are 15% of the harmonic ones. The strongest bonds set that figure, which says little of a loosely held atom. Over all the modes, most of which carry little heat, the phonons' widths are on average 42.7% of their frequencies, and would be 8.2% without four-phonon scattering. Four-phonon collisions make 37% of the scattering of those that carry the heat.", "Half of the heat is carried by phonons below 265 cm⁻¹, and nine tenths below 321, in a spectrum that reaches 1530 and whose widest gap runs from 1135 to 1432. Half is carried by free paths of over 1.8 nm, in modes that hold 2.5% of the heat capacity. Half is carried by phonons that are faster than 3.7 km/s, and half by those that live longer than 0.44 ps. These medians follow whichever modes still carry the heat, so more scattering can raise them.", "By frequency, in steps of 50 cm⁻¹ from zero, the shares of the heat are 10, 1, 3, 8, 21, 37, 11, 0 and 7%, with 1% above 450. By branch, counted from the lowest at each wavevector, the first 6 carry 1, 9, 0, 0, 0 and 0%, and the other 57 together 89%.", "These are the 8 modes with the largest shares of the heat on this mesh of 325 wavevectors, each with its number of equivalent wavevectors, its frequency, speed and lifetime, and their joint share: branch 2 at q = (1/5, 0, 1/13), ×12, 33 cm⁻¹, 3.3 km/s, 2.1 ps, 4.1%; branch 2 at q = (1/5, 0, 0), ×6, 25 cm⁻¹, 2.9 km/s, 3.3 ps, 3.3%; branch 45 at q = (1/5, 0, 1/13), ×12, 437 cm⁻¹, 6.3 km/s, 0.64 ps, 2.3%; branch 36 at q = (2/5, 1/5, 4/13), ×12, 266 cm⁻¹, 5.7 km/s, 0.51 ps, 1.9%; branch 42 at q = (1/5, 0, 1/13), ×12, 321 cm⁻¹, 6.4 km/s, 0.44 ps, 1.9%; branch 36 at q = (1/5, 0, 4/13), ×12, 263 cm⁻¹, 5.5 km/s, 0.52 ps, 1.9%; branch 36 at q = (1/5, 1/5, 4/13), ×12, 265 cm⁻¹, 5.6 km/s, 0.50 ps, 1.8%; branch 38 at q = (1/5, 1/5, 4/13), ×12, 268 cm⁻¹, 5.5 km/s, 0.49 ps, 1.7%. The modes nearest Γ also stand for the longer waves that the mesh misses, so their shares, and those of the lowest frequencies, depend on the mesh. The four-phonon rates are sampled at random, so the lifetime and share of a mode that is scattered mostly that way can be far off.", "It would be 59% higher without four-phonon scattering, 1% higher with one isotope of each element, and 1% lower by relaxation times, which treat every collision as resisting the flow. Tunnelling between modes gives 56% of it, or 0.51 W/(m K), which is left out of the shares of the heat above. In grains of 100 nm, whose walls scatter every phonon, it is 0.92 W/(m K), or 100% as much. That includes 0.51 W/(m K) of tunnelling, which was calculated again with the walls' scattering added to the modes' widths. Of the heat in those grains, tunnelling aside, half is carried below 265 cm⁻¹ and nine tenths below 321, and the lowest three branches carry 10%. With tunnelling, the conductivity within such a grain is 0.84 W/(m K) along a, 0.84 along b and 1.06 along c. Tunnelling isn't calculated again for the mean values without four-phonon scattering and with one isotope of each element, but is held at 0.51 W/(m K).", "By the fitted force constants, the lowest optical mode at Γ is 59 cm⁻¹, moving the atoms mostly perpendicular to c, with 91% of its kinetic energy on Rb; and the lowest mode of the waves that double the cell, at A, is 34 cm⁻¹, with 46% of its kinetic energy on Rb, 29% on F and 20% on O (20% on O2). Under 40 cm⁻¹ the fit can be off by tens of cm⁻¹, and can hide a weak instability. A mode can be low because its atoms are heavy, so these shares needn't show which atom is held most loosely.", "At 300 K its phonons are strongly damped. Heat then also shifts their frequencies, which is left out, and can change the value by a third or more. The widths and the four-phonon share may be too high, and the conductivity too low, since the crystal has stiff bonds, with phonons up to 1530 cm⁻¹, and where such bonds swing, as in a molecular ion, this method can overstate four-phonon scattering.", "A separate calculation of its harmonic spectrum, by frozen waves, found no imaginary mode at its own wavevectors."]}, "run_times": {"this_property": ["Drawing of randomly displaced supercells: 3 s on 4 vCPUs (Intel Xeon).", "r²SCAN single point, 10 runs: from 20 s (84 atoms, 2 k-points) to 23 s (63 atoms, 4 k-points) on 4 vCPUs (AMD EPYC), summing to 3.5 min.", "r²SCAN single point, 62 runs: from 6 s (84 atoms, 3 k-points) to 26 s (105 atoms, 2×2×2 k-mesh) on 16 vCPUs (AMD EPYC), summing to 14 min.", "r²SCAN DFPT permittivity and Born charges with their ground state (21 atoms, 45 k-points, further k-points of its own for the field's response): 21 s on 16 vCPUs (AMD EPYC).", "phono3py and FourPhonon, phonon Boltzmann transport with three-phonon scattering and randomly sampled four-phonon processes, after a fit of force constants to given forces (21 atoms, 325 three-phonon q-points): 2.8 min on 16 vCPUs (Intel Xeon).", "Together these used 4.7 vCPU-hours."]}}